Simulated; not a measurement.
{"formula": "C15H14ClN3O5", "space_group": "P-1", "property": "electric field gradients and quadrupole couplings", "method": {"name": "r²SCAN+rVV10", "program": "dft", "known_error": "In our tests on 74 crystals, 83 quadrupole couplings of various elements lay typically 10% from the measured ones, and within 25% four times in five, though small ones can be far off."}, "notes": ["The gradients are for atoms at rest. Vzz is the tensor's principal value of largest size. A coupling is the size of eQVzz/h, for the isotope's tabulated quadrupole moment Q (Stone, IAEA, INDC(NDS)-0833, 2021). A site's number counts its element's sites in the structure's order.", "Our tests had no ²H, and no ¹⁴N in a molecule. Where water or a CH₃, NH₃ or NH₄ group turns, a measured coupling is an average, and can be far smaller."], "caution": "Some of these results are doubtful; see the notes after them.", "values": {"sites": {"C1": {"Vzz_1e21_V_per_m2": 2.78, "asymmetry": 0.33}, "C2": {"Vzz_1e21_V_per_m2": 3.27, "asymmetry": 0.24}, "C3": {"Vzz_1e21_V_per_m2": -3.59, "asymmetry": 0.44}, "C4": {"Vzz_1e21_V_per_m2": -2.95, "asymmetry": 0.79}, "C5": {"Vzz_1e21_V_per_m2": 2.03, "asymmetry": 0.17}, "C6": {"Vzz_1e21_V_per_m2": 3.36, "asymmetry": 0.31}, "C7": {"Vzz_1e21_V_per_m2": 2.41, "asymmetry": 0.38}, "C8": {"Vzz_1e21_V_per_m2": 4.5, "asymmetry": 0.13}, "C9": {"Vzz_1e21_V_per_m2": 2.4, "asymmetry": 0.1}, "C10": {"Vzz_1e21_V_per_m2": 3.35, "asymmetry": 0.58}, "C11": {"Vzz_1e21_V_per_m2": -3.5, "asymmetry": 0.14}, "C12": {"Vzz_1e21_V_per_m2": 2.12, "asymmetry": 0.72}, "C13": {"Vzz_1e21_V_per_m2": 2.19, "asymmetry": 0.24}, "C14": {"Vzz_1e21_V_per_m2": 2.81, "asymmetry": 0.23}, "C15": {"Vzz_1e21_V_per_m2": 3.07, "asymmetry": 0.12}, "H1": {"Vzz_1e21_V_per_m2": 2.78, "asymmetry": 0.08, "isotope": "2H", "quadrupole_coupling_size_MHz": 0.192, "highest_NQR_line_MHz": 0.148}, "H2": {"Vzz_1e21_V_per_m2": 2.84, "asymmetry": 0.04, "isotope": "2H", "quadrupole_coupling_size_MHz": 0.197, "highest_NQR_line_MHz": 0.149}, "H3": {"Vzz_1e21_V_per_m2": 2.65, "asymmetry": 0.09, "isotope": "2H", "quadrupole_coupling_size_MHz": 0.183, "highest_NQR_line_MHz": 0.142}, "H4": {"Vzz_1e21_V_per_m2": 2.7, "asymmetry": 0.07, "isotope": "2H", "quadrupole_coupling_size_MHz": 0.187, "highest_NQR_line_MHz": 0.143}, "H5": {"Vzz_1e21_V_per_m2": 2.86, "asymmetry": 0.09, "isotope": "2H", "quadrupole_coupling_size_MHz": 0.198, "highest_NQR_line_MHz": 0.153}, "H6": {"Vzz_1e21_V_per_m2": 2.7, "asymmetry": 0.09, "isotope": "2H", "quadrupole_coupling_size_MHz": 0.187, "highest_NQR_line_MHz": 0.144}, "H7": {"Vzz_1e21_V_per_m2": 2.76, "asymmetry": 0.04, "isotope": "2H", "quadrupole_coupling_size_MHz": 0.191, "highest_NQR_line_MHz": 0.145}, "H8": {"Vzz_1e21_V_per_m2": 2.32, "asymmetry": 0.27, "isotope": "2H", "quadrupole_coupling_size_MHz": 0.161, "highest_NQR_line_MHz": 0.131}, "H9": {"Vzz_1e21_V_per_m2": 3.37, "asymmetry": 0.11, "isotope": "2H", "quadrupole_coupling_size_MHz": 0.233, "highest_NQR_line_MHz": 0.181}, "H10": {"Vzz_1e21_V_per_m2": 2.97, "asymmetry": 0.08, "isotope": "2H", "quadrupole_coupling_size_MHz": 0.205, "highest_NQR_line_MHz": 0.158}, "H11": {"Vzz_1e21_V_per_m2": 2.66, "asymmetry": 0.09, "isotope": "2H", "quadrupole_coupling_size_MHz": 0.184, "highest_NQR_line_MHz": 0.142}, "H12": {"Vzz_1e21_V_per_m2": 3.77, "asymmetry": 0.1, "isotope": "2H", "quadrupole_coupling_size_MHz": 0.26, "highest_NQR_line_MHz": 0.202}, "H13": {"Vzz_1e21_V_per_m2": 2.8, "asymmetry": 0.07, "isotope": "2H", "quadrupole_coupling_size_MHz": 0.193, "highest_NQR_line_MHz": 0.148}, "H14": {"Vzz_1e21_V_per_m2": 2.86, "asymmetry": 0.06, "isotope": "2H", "quadrupole_coupling_size_MHz": 0.198, "highest_NQR_line_MHz": 0.151}, "O1": {"Vzz_1e21_V_per_m2": -21.9, "asymmetry": 0.72, "isotope": "17O", "quadrupole_coupling_size_MHz": 13.6, "highest_NQR_line_MHz": 3.76}, "O2": {"Vzz_1e21_V_per_m2": 17.3, "asymmetry": 0.73, "isotope": "17O", "quadrupole_coupling_size_MHz": 10.7, "highest_NQR_line_MHz": 2.97}, "O3": {"Vzz_1e21_V_per_m2": -22.3, "asymmetry": 0.65, "isotope": "17O", "quadrupole_coupling_size_MHz": 13.8, "highest_NQR_line_MHz": 3.87}, "O4": {"Vzz_1e21_V_per_m2": -14.1, "asymmetry": 0.4, "isotope": "17O", "quadrupole_coupling_size_MHz": 8.75, "highest_NQR_line_MHz": 2.55}, "O5": {"Vzz_1e21_V_per_m2": -13.0, "asymmetry": 0.84, "isotope": "17O", "quadrupole_coupling_size_MHz": 8.08, "highest_NQR_line_MHz": 2.19}, "N1": {"Vzz_1e21_V_per_m2": -2.5, "asymmetry": 0.08, "isotope": "14N", "quadrupole_coupling_size_MHz": 1.24, "highest_NQR_line_MHz": 0.951}, "N2": {"Vzz_1e21_V_per_m2": -11.1, "asymmetry": 0.22, "isotope": "14N", "quadrupole_coupling_size_MHz": 5.5, "highest_NQR_line_MHz": 4.43}, "N3": {"Vzz_1e21_V_per_m2": -7.21, "asymmetry": 0.94, "isotope": "14N", "quadrupole_coupling_size_MHz": 3.57, "highest_NQR_line_MHz": 3.51}, "Cl": {"Vzz_1e21_V_per_m2": 35.2, "asymmetry": 0.17, "Vzz_axis": "towards a neighbouring C", "isotope": "35Cl", "quadrupole_coupling_size_MHz": 69.5, "highest_NQR_line_MHz": 34.9}}}, "structure": {"cell": {"a": 6.932, "b": 6.888, "c": 15.187, "alpha": 84.82, "beta": 90.45, "gamma": 83.37}, "sites": [["C", "2i", 0.0213, 0.3365, 0.2833], ["C", "2i", 0.0535, 0.1652, 0.3387], ["C", "2i", 0.0766, 0.3362, 0.1955], ["C", "2i", 0.1429, 0.997, 0.3047], ["C", "2i", 0.1572, 0.1644, 0.1597], ["C", "2i", 0.1929, 0.9927, 0.2169], ["C", "2i", 0.2054, 0.1661, 0.0668], ["C", "2i", 0.3001, 0.3348, 0.539], ["C", "2i", 0.2966, 0.0798, 0.7583], ["C", "2i", 0.3119, 0.8605, 0.8993], ["C", "2i", 0.3221, 0.1089, 0.6674], ["C", "2i", 0.3476, 0.8957, 0.8033], ["C", "2i", 0.4002, 0.9534, 0.6211], ["C", "2i", 0.4276, 0.7393, 0.7571], ["C", "2i", 0.4536, 0.7702, 0.6669], ["H", "2i", 0.0471, 0.5299, 0.6925], ["H", "2i", 0.0099, 0.1601, 0.407], ["H", "2i", 0.2103, 0.308, 0.0292], ["H", "2i", 0.2298, 0.2397, 0.498], ["H", "2i", 0.2312, 0.2032, 0.7913], ["H", "2i", 0.2413, 0.487, 0.5215], ["H", "2i", 0.2632, 0.8597, 0.1927], ["H", "2i", 0.3327, 0.1541, 0.9186], ["H", "2i", 0.4113, 0.469, 0.9116], ["H", "2i", 0.4139, 0.9717, 0.5501], ["H", "2i", 0.4571, 0.3171, 0.5283], ["H", "2i", 0.4156, 0.6867, 0.0572], ["H", "2i", 0.4693, 0.5955, 0.7911], ["H", "2i", 0.5154, 0.6487, 0.6315], ["O", "2i", 0.1511, 0.8307, 0.4437], ["O", "2i", 0.2607, 0.2924, 0.6301], ["O", "2i", 0.2653, 0.6712, 0.3352], ["O", "2i", 0.3055, 0.6943, 0.9371], ["O", "2i", 0.4764, 0.3398, 0.9003], ["N", "2i", 0.1886, 0.8205, 0.3648], ["N", "2i", 0.2366, 0.004, 0.0305], ["N", "2i", 0.2819, 0.0238, 0.9436], ["Cl", "2i", 0.0439, 0.5562, 0.1299]], "relaxed_in": "r²SCAN+rVV10", "starting_structure": "a measured one from the Crystallography Open Database"}, "ground_state": {"method": "r²SCAN+rVV10", "program": "dft", "energy_above_hull_meV_per_atom": 360, "magnetic_order": "none"}, "notes_on_the_results": {"notes": ["By Löwdin's projections, Cl's p orbital along the axis of Vzz holds 1.26 electrons, and the two across it 1.92 each on average. These counts move charge from anions to cations, so they compare only between sites with like neighbours, and to about 0.03 electron. In our tests such counts followed large changes of a gradient, but not always those of about 10%.", "Where the asymmetry is near 1, Vzz's sign and axis say little.", "The remaining notes are on the crystal's structure and ground state.", "Its volume ends 8% smaller than in the measured structure from which it began. The calculation leaves out thermal and zero-point expansion.", "In our tests on crystals of molecules, so narrow a gap in r²SCAN+rVV10 was typically 25 to 40% narrower than HSE06's, which may itself be too narrow."]}, "run_times": {"this_property": ["r²SCAN+rVV10 single point with electric field gradients (76 atoms, 60 k-points): 46 s on 16 vCPUs (Intel Xeon).", "r²SCAN+rVV10 single point (76 atoms, 60 k-points): 1.9 min on 16 vCPUs (Intel Xeon).", "Together these used 43 vCPU-minutes."]}}